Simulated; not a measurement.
{"formula": "MgGaAlF6", "space_group": "P312", "property": "band gap under pressure", "method": {"name": "r²SCAN, from cells of slightly less and more volume with the shape and atoms relaxed, at 0 K", "program": "dft", "known_error": "In our tests of r²SCAN on nine mostly stiff crystals without moments, the gap's dE/d ln V was on average 1.0 eV from the measured one and its dE/dP 7 meV per GPa, though a soft crystal's error per GPa can be many times that."}, "notes": ["The remaining notes are on the crystal's structure and ground state.", "The gap of a halide in r²SCAN is typically 25 to 35% too narrow, by our tests."], "structure": {"cell": {"a": 5.104, "c": 5.622}, "sites": [["Mg", "1a", 0, 0, 0], ["Ga", "1d", "1/3", "2/3", 0.5], ["Al", "1e", "2/3", "1/3", 0], ["F", "6l", 0.3584, 0.0553, 0.8185]], "relaxed_in": "r²SCAN", "starting_structure": "a calculated one from the Alexandria database"}, "values": {"gap_slope_with_pressure_meV_per_GPa": -58.7, "gap_slope_with_log_volume_eV": 2.38, "least_direct_gap_slope_with_log_volume_eV": 2.17, "hydrostatic_bulk_modulus_GPa": 40.4}, "ground_state": {"method": "r²SCAN", "program": "dft", "energy_above_hull_meV_per_atom": 123, "band_gap_eV": 5.06, "magnetic_order": "none"}, "notes_on_the_results": {"notes": ["With 2% less and more volume (steps of 0.02 in ln V), and the shape and atoms relaxed, the pressure changes by +0.85 and −0.77 GPa, which is a bulk modulus of 40.4 GPa. Each 1% of volume changes a by 0.15% and c by 0.71%.", "The r²SCAN gap changes by −49 meV when squeezed and by +46 meV when stretched, so dE/d ln V is 2.38 eV and dE/dP is −58.7 meV per GPa.", "The least direct gap changes by −44 meV when squeezed and by +42 meV when stretched, so its dE/d ln V is 2.17 eV and its dE/dP is −53.6 meV per GPa."]}, "run_times": {"this_property": ["r²SCAN relaxation in a fixed cell, 5 runs (9 atoms, 448 k-points): from 5 s (1 step) to 13 s (4 steps) on 16 vCPUs (AMD EPYC), summing to 40 s.", "r²SCAN single point with band energies, 3 runs (9 atoms, 81 k-points): from 6 s to 7 s (both of those: bands at 40 k-points) on 4 vCPUs (AMD EPYC), summing to 20 s.", "Together these used 12 vCPU-minutes."]}}